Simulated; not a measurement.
{"formula": "KAuI3", "space_group": "P2_1/c", "property": "band gap under pressure", "method": {"name": "r²SCAN+rVV10, from cells of slightly less and more volume with the shape and atoms relaxed, at 0 K", "program": "dft", "known_error": "In our tests of r²SCAN on nine mostly stiff crystals without moments, the gap's dE/d ln V was on average 1.0 eV from the measured one and its dE/dP 7 meV per GPa, though a soft crystal's error per GPa can be many times that."}, "notes": ["The slopes leave out spin–orbit coupling, which can change them.", "The remaining notes are on the crystal's structure and ground state.", "With spin–orbit coupling a gap in r²SCAN+rVV10 is usually too narrow, so it needn't be nearer the real one than the gap without."], "caution": "The crystal's structure or ground state is in some doubt; see the notes after the results.", "structure": {"cell": {"a": 7.21, "b": 9.223, "c": 13.243, "beta": 121}, "sites": [["K", "4e", 0.1865, 0.1176, 0.7482], ["Au", "2a", 0, 0, 0], ["Au", "2d", 0.5, 0, 0.5], ["I", "4e", 0.1655, 0.1628, 0.4658], ["I", "4e", 0.2641, 0.6555, 0.4644], ["I", "4e", 0.3422, 0.5067, 0.7652]], "relaxed_in": "r²SCAN+rVV10", "starting_structure": "a measured one from the Crystallography Open Database"}, "values": {"gap_slope_with_pressure_meV_per_GPa": -228, "gap_slope_with_log_volume_eV": 3.22, "least_direct_gap_slope_with_log_volume_eV": 3.02, "hydrostatic_bulk_modulus_GPa": 14.1}, "ground_state": {"method": "r²SCAN+rVV10", "program": "dft", "energy_above_hull_meV_per_atom": 0, "band_gap_eV": 0.54, "band_gap_with_spin_orbit_eV": 0.4, "magnetic_order": "none"}, "notes_on_the_results": {"notes": ["With 2% less and more volume (steps of 0.02 in ln V), and the shape and atoms relaxed, the pressure changes by +0.30 and −0.27 GPa, which is a bulk modulus of 14.1 GPa. Each 1% of volume changes a by 0.42%, b by 0.30% and c by 0.29%, and the angles too.", "The r²SCAN+rVV10 gap changes by −65 meV when squeezed and by +63 meV when stretched, so dE/d ln V is 3.22 eV and dE/dP is −228.2 meV per GPa.", "The least direct gap changes by −61 meV when squeezed and by +60 meV when stretched, so its dE/d ln V is 3.02 eV and its dE/dP is −214.0 meV per GPa.", "The remaining notes are on the crystal's structure and ground state.", "The ground state's band edges weren't searched for again with spin–orbit coupling, so its gap with that may be too wide.", "In our tests on compounds of Rh, Ir, Pd, Pt or Au with oxygen or a halogen, so narrow a gap in r²SCAN+rVV10 was typically 45 to 65% narrower than HSE06's, which may itself be too wide."]}, "run_times": {"this_property": ["r²SCAN+rVV10 relaxation in a fixed cell, 7 runs (20 atoms, 48 k-points): from 19 s (1 step) to 66 s (4 steps) on 16 vCPUs, summing to 4.5 min.", "r²SCAN+rVV10 single point with band energies, 3 runs (20 atoms, 36 k-points, bands at 24 k-points): 14 to 19 s each on 16 vCPUs (AMD EPYC), summing to 50 s.", "Together these used 85 vCPU-minutes."]}}